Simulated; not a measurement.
{"formula": "TlRhMo2O8", "space_group": "P-3m1", "property": "spin–orbit splittings at the band edges", "method": {"name": "r²SCAN with spin–orbit coupling", "program": "dft", "known_error": "In our tests on 11 semiconductors with no atom heavier than tellurium, r²SCAN's split-off energies were typically 5% under the measured ones (in Carrier and Wei, arXiv:cond-mat/0403409), while its gaps are usually too narrow, and its spin splittings have had only one test against measurement (Sakano et al., arXiv:1205.3005)."}, "notes": ["The bands, and so the gap, were made self-consistent with spin–orbit coupling, with no atom moved.", "The crystal has an inversion, which with time reversal keeps every level twofold, so no band's spins are split.", "Coordinates of k are in the reciprocal axes of the conventional cell.", "The remaining notes are on the crystal's structure and ground state.", "In our tests on compounds of Rh, Ir, Pd, Pt or Au with oxygen or a halogen, the gap in r²SCAN was typically 30 to 50% narrower than HSE06's, which may itself be too wide."], "values": {"r²SCAN_gap_without_the_coupling_eV": 2.07, "r²SCAN_gap_with_the_coupling_eV": 2.06, "valence_top_at": "L", "conduction_bottom_at": "near k = (0.19, 0.19, 0.5)", "valence_spin_splitting_meV": 0, "valence_spin_splitting_coefficient_α_eV_Å": 0, "conduction_spin_splitting_meV": 0, "conduction_spin_splitting_coefficient_α_eV_Å": 0}, "structure": {"cell": {"a": 5.702, "c": 7.348}, "sites": [["Tl", "1a", 0, 0, 0], ["Rh", "1b", 0, 0, 0.5], ["Mo", "2d", "1/3", "2/3", 0.2661], ["O", "2d", "1/3", "2/3", 0.0315], ["O", "6i", 0.1617, 0.8383, 0.3399]], "relaxed_in": "r²SCAN", "starting_structure": "a calculated one from the Alexandria database"}, "ground_state": {"method": "r²SCAN", "program": "dft", "energy_above_hull_meV_per_atom": 19, "magnetic_order": "none"}, "notes_on_the_results": {"notes": ["Without the coupling, neither edge is a threefold level that lies clear of the other bands, so no split-off energy is given."]}, "run_times": {"this_property": ["r²SCAN+SOC single point with band energies (12 atoms, 48 k-points, with a search for the band edges over many further k-points): 18 s on 16 vCPUs (Intel Xeon)."]}}